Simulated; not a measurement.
{"series": "The ions of Mo(NtBu)ₙ(NH2), in the gas", "what_changes": "the number of NtBu ligands, n", "about": "These values are gathered from the members' own records, and the series may have further members that aren't given here. A pair of members is compared in the methods that have both. The methods disagree on it if two put it in opposite orders, each by more than any stated margin, and it's otherwise too close to tell if one is within that margin. Signs are counted likewise. A percentage is null where the mean size is within the margin. Agreement between methods doesn't show that they're right.", "quantities": [{"quantity": "the vertical ionisation energy, in eV", "methods_and_checks": ["Single points in PySCF, in a triple-zeta basis with diffuse functions (quadruple zeta for CCSD(T)), on ωB97X-D3(BJ) structures, with a shared spin–orbit shift and, unless the value is vertical, zero-point energy. A member may never have been made. The check that follows covers only the members that are marked as within it. On 24 measured vertical ionisation energies of transition metals' compounds (d⁰ and d¹⁰ halides and oxides, metallocenes and two carbonyls), ωB97M-V is off by a mean of 0.22 eV (2.3%), which passes the limit of 5% that was set beforehand, as do its trends."], "members": [{"member": "Mo(NH2)", "note": "Mo(NH2) keeps 1 imaginary mode, of up to 197i cm⁻¹, which pushing the atoms that way didn't remove.", "ωB97M-V": 6.81, "PBE0-D3(BJ)": 6.83, "r²SCAN-D4": 6.83, "B2GP-PLYP-D3(BJ)": 6.87, "CCSD(T)": 6.78}, {"member": "Mo(NtBu)(NH2)", "note": "In the reference determinant of B2GP-PLYP-D3(BJ), Mo(NtBu)(NH2)⁺ at the neutral's structure is a mixture of spins (⟨S²⟩ is 2.24, against 2.00 for a pure triplet), which makes B2GP-PLYP-D3(BJ) less sure.", "ωB97M-V": 7.21, "PBE0-D3(BJ)": 7.28, "r²SCAN-D4": 7.38, "B2GP-PLYP-D3(BJ)": 7.33, "CCSD(T)": 7.37}, {"member": "Mo(NtBu)2(NH2)", "ωB97M-V": 7.14, "PBE0-D3(BJ)": 7.03, "r²SCAN-D4": 6.94, "B2GP-PLYP-D3(BJ)": 6.76}], "agreement": {"margin": 0.05, "all methods": {"on_each_member's_sign": {"agree": 3, "disagree": 0}, "on_each_pair's_order": {"agree": 2, "disagree": 1}}, "PBE0-D3(BJ) against ωB97M-V": {"on_each_member's_sign": {"agree": 3, "disagree": 0}, "on_each_pair's_order": {"agree": 3, "disagree": 0}, "mean_difference": -0.00667, "mean_absolute_difference_as_percent_of_the_mean_size": 0.9, "mean_absolute_difference_in_changes_between_members_as_percent_of_their_mean_size": 45.0}, "r²SCAN-D4 against ωB97M-V": {"on_each_member's_sign": {"agree": 3, "disagree": 0}, "on_each_pair's_order": {"agree": 3, "disagree": 0}, "mean_difference": -0.00333, "mean_absolute_difference_as_percent_of_the_mean_size": 1.8, "mean_absolute_difference_in_changes_between_members_as_percent_of_their_mean_size": 92.5}, "B2GP-PLYP-D3(BJ) against ωB97M-V": {"on_each_member's_sign": {"agree": 3, "disagree": 0}, "on_each_pair's_order": {"agree": 2, "disagree": 1}, "mean_difference": -0.0667, "mean_absolute_difference_as_percent_of_the_mean_size": 2.6, "mean_absolute_difference_in_changes_between_members_as_percent_of_their_mean_size": 125.0}, "CCSD(T) against ωB97M-V": {"on_each_member's_sign": {"agree": 2, "disagree": 0}, "on_each_pair's_order": {"agree": 1, "disagree": 0}, "mean_difference": 0.065, "mean_absolute_difference_as_percent_of_the_mean_size": 1.4, "mean_absolute_difference_in_changes_between_members_as_percent_of_their_mean_size": 47.5}}}, {"quantity": "the adiabatic ionisation energy, in eV", "methods_and_checks": ["Single points in PySCF, in a triple-zeta basis with diffuse functions (quadruple zeta for CCSD(T)), on ωB97X-D3(BJ) structures, with a shared spin–orbit shift and, unless the value is vertical, zero-point energy. A member may never have been made. Each ion has the lowest form that any start reached. Other isomers weren't searched for, and may lie lower. The check that follows covers only the members that are marked as within it. On 23 measured adiabatic ionisation energies of transition metals' compounds (small oxides, carbonyls, Cp compounds and three monofluorides), ωB97M-V is off by a mean of 0.22 eV (2.9%), which passes the limit of 5% that was set beforehand, as do its trends."], "members": [{"member": "Mo(NH2)", "note": "Mo(NH2) keeps 1 imaginary mode, of up to 197i cm⁻¹, which pushing the atoms that way didn't remove.", "ωB97M-V": 6.75, "PBE0-D3(BJ)": 6.77, "r²SCAN-D4": 6.78, "B2GP-PLYP-D3(BJ)": 6.73, "CCSD(T)": 6.71}, {"member": "Mo(NtBu)(NH2)", "note": "In the reference determinant of B2GP-PLYP-D3(BJ), Mo(NtBu)(NH2)⁺ is a mixture of spins (⟨S²⟩ is 2.29, against 2.00 for a pure triplet), which makes B2GP-PLYP-D3(BJ) less sure.", "ωB97M-V": 6.58, "PBE0-D3(BJ)": 6.52, "r²SCAN-D4": 6.48, "B2GP-PLYP-D3(BJ)": 6.57, "CCSD(T)": 6.59}, {"member": "Mo(NtBu)2(NH2)", "ωB97M-V": 6.72, "PBE0-D3(BJ)": 6.54, "r²SCAN-D4": 6.49, "B2GP-PLYP-D3(BJ)": 6.25}], "agreement": {"margin": 0.05, "all methods": {"on_each_member's_sign": {"agree": 3, "disagree": 0}, "on_each_pair's_order": {"agree": 1, "disagree": 1, "too_close_to_tell": 1}}, "PBE0-D3(BJ) against ωB97M-V": {"on_each_member's_sign": {"agree": 3, "disagree": 0}, "on_each_pair's_order": {"agree": 1, "disagree": 0, "too_close_to_tell": 2}, "mean_difference": -0.0733, "mean_absolute_difference_as_percent_of_the_mean_size": 1.3, "mean_absolute_difference_in_changes_between_members_as_percent_of_their_mean_size": 117.6}, "r²SCAN-D4 against ωB97M-V": {"on_each_member's_sign": {"agree": 3, "disagree": 0}, "on_each_pair's_order": {"agree": 1, "disagree": 0, "too_close_to_tell": 2}, "mean_difference": -0.1, "mean_absolute_difference_as_percent_of_the_mean_size": 1.8, "mean_absolute_difference_in_changes_between_members_as_percent_of_their_mean_size": 152.9}, "B2GP-PLYP-D3(BJ) against ωB97M-V": {"on_each_member's_sign": {"agree": 3, "disagree": 0}, "on_each_pair's_order": {"agree": 1, "disagree": 1, "too_close_to_tell": 1}, "mean_difference": -0.167, "mean_absolute_difference_as_percent_of_the_mean_size": 2.5, "mean_absolute_difference_in_changes_between_members_as_percent_of_their_mean_size": 270.6}, "CCSD(T) against ωB97M-V": {"on_each_member's_sign": {"agree": 2, "disagree": 0}, "on_each_pair's_order": {"agree": 1, "disagree": 0}, "mean_difference": -0.015, "mean_absolute_difference_as_percent_of_the_mean_size": 0.4, "mean_absolute_difference_in_changes_between_members_as_percent_of_their_mean_size": 29.4}}}, {"quantity": "the adiabatic electron affinity, in eV", "methods_and_checks": ["Single points in PySCF, in a triple-zeta basis with diffuse functions (quadruple zeta for CCSD(T)), on ωB97X-D3(BJ) structures, with a shared spin–orbit shift and, unless the value is vertical, zero-point energy. A member may never have been made. Each ion has the lowest form that any start reached. Other isomers weren't searched for, and may lie lower. The check that follows covers only the members that are marked as within it. On 36 measured adiabatic electron affinities of transition metals' compounds (mostly oxides and carbonyls, with only two halides), ωB97M-V is off by a mean of 0.20 eV (9.8%), which passes the limit of 12% that was set beforehand, as do its trends."], "members": [{"member": "Mo(NH2)", "note": "Mo(NH2) keeps 1 imaginary mode, of up to 197i cm⁻¹, which pushing the atoms that way didn't remove.", "ωB97M-V": 0.61, "PBE0-D3(BJ)": 0.4, "r²SCAN-D4": 0.4, "B2GP-PLYP-D3(BJ)": 0.51, "CCSD(T)": 0.69}, {"member": "Mo(NtBu)(NH2)", "note": "In the reference determinant of B2GP-PLYP-D3(BJ), Mo(NtBu)(NH2)⁻ is a mixture of spins (⟨S²⟩ is 2.31, against 2.00 for a pure triplet), which makes B2GP-PLYP-D3(BJ) less sure.", "ωB97M-V": 0.9, "PBE0-D3(BJ)": 0.59, "r²SCAN-D4": 0.52, "B2GP-PLYP-D3(BJ)": 0.78, "CCSD(T)": 0.9}, {"member": "Mo(NtBu)2(NH2)", "ωB97M-V": 1.23, "PBE0-D3(BJ)": 0.98, "r²SCAN-D4": 0.95, "B2GP-PLYP-D3(BJ)": 1.05}], "agreement": {"margin": 0.05, "all methods": {"on_each_member's_sign": {"agree": 3, "disagree": 0}, "on_each_pair's_order": {"agree": 3, "disagree": 0}}, "PBE0-D3(BJ) against ωB97M-V": {"on_each_member's_sign": {"agree": 3, "disagree": 0}, "on_each_pair's_order": {"agree": 3, "disagree": 0}, "mean_difference": -0.257, "mean_absolute_difference_as_percent_of_the_mean_size": 28.1, "mean_absolute_difference_in_changes_between_members_as_percent_of_their_mean_size": 16.1}, "r²SCAN-D4 against ωB97M-V": {"on_each_member's_sign": {"agree": 3, "disagree": 0}, "on_each_pair's_order": {"agree": 3, "disagree": 0}, "mean_difference": -0.29, "mean_absolute_difference_as_percent_of_the_mean_size": 31.8, "mean_absolute_difference_in_changes_between_members_as_percent_of_their_mean_size": 27.4}, "B2GP-PLYP-D3(BJ) against ωB97M-V": {"on_each_member's_sign": {"agree": 3, "disagree": 0}, "on_each_pair's_order": {"agree": 3, "disagree": 0}, "mean_difference": -0.133, "mean_absolute_difference_as_percent_of_the_mean_size": 14.6, "mean_absolute_difference_in_changes_between_members_as_percent_of_their_mean_size": 12.9}, "CCSD(T) against ωB97M-V": {"on_each_member's_sign": {"agree": 2, "disagree": 0}, "on_each_pair's_order": {"agree": 1, "disagree": 0}, "mean_difference": 0.04, "mean_absolute_difference_as_percent_of_the_mean_size": 5.3, "mean_absolute_difference_in_changes_between_members_as_percent_of_their_mean_size": 27.6}}}, {"quantity": "the peak of the total cross section for ionisation by electrons, in Å²", "methods_and_checks": ["The binary-encounter-Bethe (BEB) model, on PySCF's Hartree–Fock orbitals with its threshold moved to DFT's ionisation energy, or on G₀W₀'s levels from ωB97X-D3(BJ). Both have core potentials beyond Ne. On 1 measured peak cross section of a transition metal's compound, BEB on Hartree–Fock's levels is off by 0.30 Å² (2.0%), but that is too few to judge."], "members": [{"member": "Mo(NH2)", "note": "Mo(NH2) keeps 1 imaginary mode, of up to 197i cm⁻¹, which pushing the atoms that way didn't remove.", "BEB on Hartree–Fock's levels": 8.99, "BEB on G₀W₀'s levels": 10.4}, {"member": "Mo(NtBu)(NH2)", "BEB on Hartree–Fock's levels": 20.1, "BEB on G₀W₀'s levels": 23.5}, {"member": "Mo(NtBu)2(NH2)", "BEB on Hartree–Fock's levels": 31.6, "BEB on G₀W₀'s levels": 37.2}], "agreement": {"BEB on G₀W₀'s levels against BEB on Hartree–Fock's levels": {"on_each_member's_sign": {"agree": 3, "disagree": 0}, "on_each_pair's_order": {"agree": 3, "disagree": 0}, "mean_difference": 3.47, "mean_absolute_difference_as_percent_of_the_mean_size": 17.2, "mean_absolute_difference_in_changes_between_members_as_percent_of_their_mean_size": 18.5}}}, {"quantity": "the mean static electronic polarisability, in Å³", "methods_and_checks": ["ωB97M-V without its VV10 term, in PySCF, with all electrons in x2c-TZVPPall and diffuse functions. The polarisability is the electronic part alone, from the dipole in small static fields. The check that follows covers only the members that are marked as within it. On 16 measured polarisabilities (of hydrides, halides, three metallocenes and OsO4), ωB97M-V is off by a mean of 0.31 Å³ (3.6%), which passes the limit of 6% that was set beforehand, as do its trends."], "members": [{"member": "Mo(NH2)", "note": "Mo(NH2) keeps 1 imaginary mode, of up to 197i cm⁻¹, which pushing the atoms that way didn't remove.", "ωB97M-V": 11.2}, {"member": "Mo(NtBu)(NH2)", "ωB97M-V": 18.3}, {"member": "Mo(NtBu)2(NH2)", "ωB97M-V": 26.3}]}]}